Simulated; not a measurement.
{"formula": "CoPdZn2", "space_group": "P4/mmm", "property": "magnetic ground state among collinear orders", "method": {"name": "r²SCAN", "program": "dft", "known_error": "On metals of V to Ni other than oxides and halides in our tests, it told rightly whether a magnet has a net moment or is an antiferromagnet in 82 of 96, made strong magnets' net moments 14% too large on average, and gave moments to 13 of 22 that have no magnetic order. Its competing phases and elements may have used any of our builds. Put on one zero, their energies agreed within 0.13 meV per atom in nine of ten, but about one magnetic run in fifty ended in another state."}, "notes": ["The moments are spins alone, and a site's is that within a sphere whose radius is about 0.4 of its atom's shortest bond.", "r²SCAN puts the magnetic metals Cr, Fe and Co too low in energy beside many of their compounds, so one that has been made can seem unstable, most of all where that element is among its competing phases.", "Plain r²SCAN's moments in the antiferromagnetic metals that we tested were about right where the measured ones are large, but 1 to 2 μB too high where those are about 2 μB or less. Plain r²SCAN also gives moments, small or large, to many metals that have no magnetic order."], "caution": "Some of these results are doubtful; see the notes after them.", "values": {"magnetic_order": "antiferromagnetic", "kind_of_order_is_decided_in_this_method": true, "net_moment_μB_per_formula_unit": 0.0, "site_moments_μB": {"Co": [1.73, -1.73]}, "list_of_orders_from_another_structure_or_filling": [{"order": "the ground state's order (spins opposed in none of the Co–Co pairs at 3.20 Å and half at 4.07 Å)", "energy_meV_per_magnetic_atom": -113}, {"order": "spins opposed in all of the Co–Co pairs at 3.20 Å and half at 4.07 Å", "energy_meV_per_magnetic_atom": -103}, {"order": "spins opposed in half of the Co–Co pairs at 3.20 Å and half at 4.07 Å", "energy_meV_per_magnetic_atom": -99}, {"order": "parallel spins", "energy_meV_per_magnetic_atom": 0}]}, "structure": {"cell": {"a": 3.878, "c": 3.514}, "sites": [["Co", "1a", 0, 0, 0], ["Pd", "1c", 0.5, 0.5, 0], ["Zn", "2e", 0, 0.5, 0.5]], "relaxed_in": "r²SCAN", "starting_structure": "a calculated one from the Alexandria database"}, "ground_state": {"method": "r²SCAN", "program": "dft", "energy_above_hull_meV_per_atom": 88}, "notes_on_the_results": {"notes": ["By their coarse meshes of k-points, the list's energies can be several meV off.", "The crystal's relaxation moved far from the starting structure.", "Spins are parallel out to 3.51 Å, and opposed in half of the Co–Co pairs at 3.88 Å and in half at 5.23 Å. The spins form alternating (100) layers, 3.9 Å apart.", "This is the lowest state found from ten collinear starts. The list's distances and energies, per Co, are from rougher runs with fewer k-points, on the structure to which parallel spins first relaxed. With the two compared states relaxed and with the full k-points, this state lies 5.1 meV per Co below parallel spins. The list leaves out further states, from +5.5 up.", "Parallel spins gain 168 meV per Co by a distortion that changes the crystal's symmetry, to which an opposed order led, and the comparison allows for that.", "The list is from before parallel spins gained 168 meV per Co, so its differences hold much of that gain, and aren't couplings of the spins."]}}